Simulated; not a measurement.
{"material": "amorphous Ba₀.₇Sc₀.₃O₁.₁₅ on GaN", "family": "amorphous insulators on GaN and silicon carbide", "design": {"channel": "GaN", "host": "Ba", "guest": "Sc", "share": 0.3, "nitrogen": 0}, "what": "one periodic stack of amorphous Ba₀.₇Sc₀.₃O₁.₁₅ and GaN(0001), with two interfaces", "formula": "Ba32Ga120Sc14H18N120O62", "method": "Quenched from the melt with the learned potential PET-MAD, and partly relaxed in r²SCAN with the channel's inner planes held. The barriers use this stack's line-up, HSE06 edges for the channel, and dielectric-dependent PBE0 edges for the vibrating glass. The channel is two mirrored halves, whose backs are capped with hydrogen and face each other across a gap.", "check_against_measurements": {"summary": "Barriers for holes were compared with 18 photoemission values from three groups, mostly of simple oxides on GaN. A change of insulator within one group's values was 0.63 eV off, against 1.03 eV for predicting no change, but among the metal oxides alone it was hardly better than predicting no change. Barriers for electrons failed the same check (1.6 eV off, no better than no change), and oxynitrides, the interface's own dipole and the other properties are unchecked.", "properties": {"barrier for holes": {"bar": "missed, with an error in a change of 0.63 eV, where 0.5 was allowed and predicting no change gives 1.03", "least_change_taken_as_resolved": "0.65 eV"}}, "failed": {"barrier for electrons": "an error in a change of 1.63 eV, against a bar of 0.50 and 1.60 for predicting no change"}}, "known_limit": "Against 12 measured cases on GaN and SiC, ten of this method's conduction edges were within about 0.8 eV, as often high as low. MgO's was about 3 eV too low, and that of an oxide of Al and Ti 1.5 eV too high. So a change in the barrier for electrons between insulators was no better than predicting none.", "caveats": ["By our own rule, a cell is partly crystallised if its cations' strongest Bragg peak is over half a perfect crystal's. Glassy ones have 0.15 to 0.4 of it, and some lie between.", "The hybrid's gaps of these glasses can miss those of real films by about 2 eV either way. Silica's is 9.9 eV against a measured 8.9 (Afanas'ev and Stesmans, 2000), and MgO's barriers on GaN are 2.3 eV for holes and 0.1 for electrons, against a measured 1.2 and 2.8 (Supardan and colleagues, 2019)."], "quench_ps": 13.8, "partly_crystallised": false, "strongest_bragg_peak_of_the_cations": 0.291, "barriers_ev": {"electrons": 1.019, "holes": 0.286}, "r2scan_gap_at_one_k_point_ev": 2.016, "largest_force_left_ev_angstrom": 0.126, "structure_from_learned_potential": {"lattice_angstrom": [[9.567, 5.524, 0.0], [-9.567, 5.524, 0.0], [0.0, 0.0, 51.825]], "sites_fractional": [["Ga", 0.9993, 0.5032, 0.5417], ["Ga", 0.1695, 0.8367, 0.5443], ["Ga", 0.0019, 0.0043, 0.5439], ["Ga", 0.1567, 0.3276, 0.5412], ["Ga", 0.3324, 0.6675, 0.5427], ["Ga", 0.3329, 0.1717, 0.5428], ["Ga", 0.4972, 0.498, 0.5328], ["Ga", 0.6615, 0.8356, 0.5431], ["Ga", 0.5001, 0.0043, 0.5451], ["Ga", 0.6675, 0.3368, 0.5431], ["Ga", 0.8322, 0.6703, 0.5418], ["Ga", 0.8335, 0.1709, 0.5321], ["N", 0.1671, 0.6686, 0.5297], ["N", 0.3353, 0.0056, 0.5306], ["N", 0.1651, 0.1671, 0.5289], ["N", 0.3277, 0.4967, 0.5291], ["N", 0.4965, 0.8359, 0.53], ["N", 0.5023, 0.3333, 0.5284], ["N", 0.6641, 0.6699, 0.5289], ["N", 0.8325, 0.0007, 0.5295], ["N", 0.6646, 0.17, 0.5292], ["N", 0.8322, 0.5026, 0.5293], ["N", 0.0004, 0.837, 0.5304], ["N", 0.9995, 0.3391, 0.5271], ["Ga", 0.1669, 0.6679, 0.492], ["Ga", 0.3332, 0.0, 0.4926], ["Ga", 0.1665, 0.166, 0.4916], ["Ga", 0.3302, 0.5001, 0.4906], ["Ga", 0.4993, 0.8341, 0.4923], ["Ga", 0.5, 0.3303, 0.4904], ["Ga", 0.6691, 0.6694, 0.4906], ["Ga", 0.8339, 0.9973, 0.4909], ["Ga", 0.6628, 0.1664, 0.4908], ["Ga", 0.8333, 0.5001, 0.4917], ["Ga", 0.0015, 0.8343, 0.4923], ["Ga", 0.0023, 0.3366, 0.4897], ["N", 0.0, 0.5, 0.4789], ["N", 0.1667, 0.8333, 0.4789], ["N", 0.0, 0.0, 0.4789], ["N", 0.1667, 0.3333, 0.4789], ["N", 0.3333, 0.6667, 0.4789], ["N", 0.3333, 0.1667, 0.4789], ["N", 0.5, 0.5, 0.4789], ["N", 0.6667, 0.8333, 0.4789], ["N", 0.5, 0.0, 0.4789], ["N", 0.6667, 0.3333, 0.4789], ["N", 0.8333, 0.6667, 0.4789], ["N", 0.8333, 0.1667, 0.4789], ["Ga", 0.0, 0.5, 0.4412], ["Ga", 0.1667, 0.8333, 0.4412], ["Ga", 0.0, 0.0, 0.4412], ["Ga", 0.1667, 0.3333, 0.4412], ["Ga", 0.3333, 0.6667, 0.4412], ["Ga", 0.3333, 0.1667, 0.4412], ["Ga", 0.5, 0.5, 0.4412], ["Ga", 0.6667, 0.8333, 0.4412], ["Ga", 0.5, 0.0, 0.4412], ["Ga", 0.6667, 0.3333, 0.4412], ["Ga", 0.8333, 0.6667, 0.4412], ["Ga", 0.8333, 0.1667, 0.4412], ["N", 0.1667, 0.6667, 0.4288], ["N", 0.3333, 1.0, 0.4288], ["N", 0.1667, 0.1667, 0.4288], ["N", 0.3333, 0.5, 0.4288], ["N", 0.5, 0.8333, 0.4288], ["N", 0.5, 0.3333, 0.4288], ["N", 0.6667, 0.6667, 0.4288], ["N", 0.8333, 1.0, 0.4288], ["N", 0.6667, 0.1667, 0.4288], ["N", 0.8333, 0.5, 0.4288], ["N", 0.0, 0.8333, 0.4288], ["N", 1.0, 0.3333, 0.4288], ["Ga", 0.1667, 0.6667, 0.391], ["Ga", 0.3333, 1.0, 0.391], ["Ga", 0.1667, 0.1667, 0.391], ["Ga", 0.3333, 0.5, 0.391], ["Ga", 0.5, 0.8333, 0.391], ["Ga", 0.5, 0.3333, 0.391], ["Ga", 0.6667, 0.6667, 0.391], ["Ga", 0.8333, 1.0, 0.391], ["Ga", 0.6667, 0.1667, 0.391], ["Ga", 0.8333, 0.5, 0.391], ["Ga", 0.0, 0.8333, 0.391], ["Ga", 1.0, 0.3333, 0.391], ["N", 0.0, 0.5, 0.3787], ["N", 0.1667, 0.8333, 0.3787], ["N", 0.0, 0.0, 0.3787], ["N", 0.1667, 0.3333, 0.3787], ["N", 0.3333, 0.6667, 0.3787], ["N", 0.3333, 0.1667, 0.3787], ["N", 0.5, 0.5, 0.3787], ["N", 0.6667, 0.8333, 0.3787], ["N", 0.5, 0.0, 0.3787], ["N", 0.6667, 0.3333, 0.3787], ["N", 0.8333, 0.6667, 0.3787], ["N", 0.8333, 0.1667, 0.3787], ["Ga", 0.0, 0.5, 0.3409], ["Ga", 0.1667, 0.8333, 0.3409], ["Ga", 0.0, 0.0, 0.3409], ["Ga", 0.1667, 0.3333, 0.3409], ["Ga", 0.3333, 0.6667, 0.3409], ["Ga", 0.3333, 0.1667, 0.3409], ["Ga", 0.5, 0.5, 0.3409], ["Ga", 0.6667, 0.8333, 0.3409], ["Ga", 0.5, 0.0, 0.3409], ["Ga", 0.6667, 0.3333, 0.3409], ["Ga", 0.8333, 0.6667, 0.3409], ["Ga", 0.8333, 0.1667, 0.3409], ["N", 0.1667, 0.6667, 0.3286], ["N", 0.3333, 1.0, 0.3286], ["N", 0.1667, 0.1667, 0.3286], ["N", 0.3333, 0.5, 0.3286], ["N", 0.5, 0.8333, 0.3286], ["N", 0.5, 0.3333, 0.3286], ["N", 0.6667, 0.6667, 0.3286], ["N", 0.8333, 1.0, 0.3286], ["N", 0.6667, 0.1667, 0.3286], ["N", 0.8333, 0.5, 0.3286], ["N", 0.0, 0.8333, 0.3286], ["N", 1.0, 0.3333, 0.3286], ["H", 0.3333, 1.0, 0.3089], ["H", 0.1667, 0.1667, 0.3089], ["H", 0.3333, 0.5, 0.3089], ["H", 0.5, 0.8333, 0.3089], ["H", 0.6667, 0.6667, 0.3089], ["H", 0.6667, 0.1667, 0.3089], ["H", 0.8333, 0.5, 0.3089], ["H", 0.0, 0.8333, 0.3089], ["H", 1.0, 0.3333, 0.3089], ["Ga", 0.0031, 0.5001, 0.0096], ["Ga", 0.1655, 0.8305, 0.9976], ["Ga", 0.9968, 0.0019, 0.9978], ["Ga", 0.1694, 0.3361, 0.0015], ["Ga", 0.3312, 0.6617, 0.9991], ["Ga", 0.3339, 0.1608, 0.9986], ["Ga", 0.5009, 0.5011, 0.9988], ["Ga", 0.6621, 0.8255, 0.9984], ["Ga", 0.5019, 0.996, 0.9979], ["Ga", 0.6665, 0.3306, 0.008], ["Ga", 0.8329, 0.6662, 0.9968], ["Ga", 0.8321, 0.1772, 0.999], ["N", 0.1685, 0.6681, 0.0134], ["N", 0.3336, 0.9955, 0.0113], ["N", 0.1671, 0.1649, 0.0117], ["N", 0.3365, 0.4996, 0.0131], ["N", 0.4976, 0.8287, 0.0117], ["N", 0.499, 0.3322, 0.0119], ["N", 0.6689, 0.6625, 0.0122], ["N", 0.8297, 0.0037, 0.0102], ["N", 0.6631, 0.1632, 0.0138], ["N", 0.8342, 0.501, 0.0126], ["N", 0.9975, 0.8334, 0.0104], ["N", 0.002, 0.3324, 0.0141], ["Ga", 0.1709, 0.6708, 0.0511], ["Ga", 0.3339, 0.9994, 0.0491], ["Ga", 0.1663, 0.1653, 0.0495], ["Ga", 0.3343, 0.5008, 0.0502], ["Ga", 0.5003, 0.8329, 0.0493], ["Ga", 0.4967, 0.3333, 0.0505], ["Ga", 0.667, 0.6665, 0.0495], ["Ga", 0.8328, 0.9996, 0.0488], ["Ga", 0.6658, 0.1631, 0.0512], ["Ga", 0.8329, 0.5026, 0.0518], ["Ga", 1.0, 0.8338, 0.0487], ["Ga", 0.0002, 0.3301, 0.0517], ["N", 0.0, 0.5, 0.0625], ["N", 0.1667, 0.8333, 0.0625], ["N", 0.0, 0.0, 0.0625], ["N", 0.1667, 0.3333, 0.0625], ["N", 0.3333, 0.6667, 0.0625], ["N", 0.3333, 0.1667, 0.0625], ["N", 0.5, 0.5, 0.0625], ["N", 0.6667, 0.8333, 0.0625], ["N", 0.5, 0.0, 0.0625], ["N", 0.6667, 0.3333, 0.0625], ["N", 0.8333, 0.6667, 0.0625], ["N", 0.8333, 0.1667, 0.0625], ["Ga", 0.0, 0.5, 0.1002], ["Ga", 0.1667, 0.8333, 0.1002], ["Ga", 0.0, 0.0, 0.1002], ["Ga", 0.1667, 0.3333, 0.1002], ["Ga", 0.3333, 0.6667, 0.1002], ["Ga", 0.3333, 0.1667, 0.1002], ["Ga", 0.5, 0.5, 0.1002], ["Ga", 0.6667, 0.8333, 0.1002], ["Ga", 0.5, 0.0, 0.1002], ["Ga", 0.6667, 0.3333, 0.1002], ["Ga", 0.8333, 0.6667, 0.1002], ["Ga", 0.8333, 0.1667, 0.1002], ["N", 0.1667, 0.6667, 0.1126], ["N", 0.3333, 1.0, 0.1126], ["N", 0.1667, 0.1667, 0.1126], ["N", 0.3333, 0.5, 0.1126], ["N", 0.5, 0.8333, 0.1126], ["N", 0.5, 0.3333, 0.1126], ["N", 0.6667, 0.6667, 0.1126], ["N", 0.8333, 1.0, 0.1126], ["N", 0.6667, 0.1667, 0.1126], ["N", 0.8333, 0.5, 0.1126], ["N", 0.0, 0.8333, 0.1126], ["N", 1.0, 0.3333, 0.1126], ["Ga", 0.1667, 0.6667, 0.1503], ["Ga", 0.3333, 1.0, 0.1503], ["Ga", 0.1667, 0.1667, 0.1503], ["Ga", 0.3333, 0.5, 0.1503], ["Ga", 0.5, 0.8333, 0.1503], ["Ga", 0.5, 0.3333, 0.1503], ["Ga", 0.6667, 0.6667, 0.1503], ["Ga", 0.8333, 1.0, 0.1503], ["Ga", 0.6667, 0.1667, 0.1503], ["Ga", 0.8333, 0.5, 0.1503], ["Ga", 0.0, 0.8333, 0.1503], ["Ga", 1.0, 0.3333, 0.1503], ["N", 0.0, 0.5, 0.1627], ["N", 0.1667, 0.8333, 0.1627], ["N", 0.0, 0.0, 0.1627], ["N", 0.1667, 0.3333, 0.1627], ["N", 0.3333, 0.6667, 0.1627], ["N", 0.3333, 0.1667, 0.1627], ["N", 0.5, 0.5, 0.1627], ["N", 0.6667, 0.8333, 0.1627], ["N", 0.5, 0.0, 0.1627], ["N", 0.6667, 0.3333, 0.1627], ["N", 0.8333, 0.6667, 0.1627], ["N", 0.8333, 0.1667, 0.1627], ["Ga", 0.0, 0.5, 0.2005], ["Ga", 0.1667, 0.8333, 0.2005], ["Ga", 0.0, 0.0, 0.2005], ["Ga", 0.1667, 0.3333, 0.2005], ["Ga", 0.3333, 0.6667, 0.2005], ["Ga", 0.3333, 0.1667, 0.2005], ["Ga", 0.5, 0.5, 0.2005], ["Ga", 0.6667, 0.8333, 0.2005], ["Ga", 0.5, 0.0, 0.2005], ["Ga", 0.6667, 0.3333, 0.2005], ["Ga", 0.8333, 0.6667, 0.2005], ["Ga", 0.8333, 0.1667, 0.2005], ["N", 0.1667, 0.6667, 0.2128], ["N", 0.3333, 1.0, 0.2128], ["N", 0.1667, 0.1667, 0.2128], ["N", 0.3333, 0.5, 0.2128], ["N", 0.5, 0.8333, 0.2128], ["N", 0.5, 0.3333, 0.2128], ["N", 0.6667, 0.6667, 0.2128], ["N", 0.8333, 1.0, 0.2128], ["N", 0.6667, 0.1667, 0.2128], ["N", 0.8333, 0.5, 0.2128], ["N", 0.0, 0.8333, 0.2128], ["N", 1.0, 0.3333, 0.2128], ["H", 0.3333, 1.0, 0.2325], ["H", 0.1667, 0.1667, 0.2325], ["H", 0.3333, 0.5, 0.2325], ["H", 0.5, 0.8333, 0.2325], ["H", 0.6667, 0.6667, 0.2325], ["H", 0.6667, 0.1667, 0.2325], ["H", 0.8333, 0.5, 0.2325], ["H", 0.0, 0.8333, 0.2325], ["H", 1.0, 0.3333, 0.2325], ["Sc", 0.638, 0.9138, 0.6584], ["Sc", 0.1865, 0.1942, 0.9499], ["O", 0.7694, 0.7965, 0.9145], ["Ba", 0.1245, 0.0807, 0.7559], ["O", 0.1068, 0.5929, 0.7681], ["O", 0.182, 0.837, 0.5791], ["O", 0.7324, 0.8361, 0.6889], ["O", 0.1536, 0.7955, 0.9636], ["O", 0.8059, 0.5411, 0.6296], ["O", 0.4704, 0.6386, 0.8036], ["Sc", 0.5378, 0.774, 0.7118], ["Ba", 0.0186, 0.0493, 0.665], ["O", 0.2743, 0.4039, 0.6151], ["O", 0.4397, 0.572, 0.7013], ["Ba", 0.9708, 0.3718, 0.7965], ["O", 0.6582, 0.543, 0.842], ["Ba", 0.2791, 0.864, 0.8673], ["Ba", 0.4897, 0.2043, 0.615], ["O", 0.3452, 0.2275, 0.5764], ["O", 0.2493, 0.9245, 0.7608], ["O", 0.9906, 0.4881, 0.5773], ["O", 0.6624, 0.8362, 0.5779], ["Ba", 0.1832, 0.8263, 0.7095], ["O", 0.3301, 0.6347, 0.5777], ["Ba", 0.9134, 0.4273, 0.6606], ["Ba", 0.5489, 0.6088, 0.5992], ["O", 0.7855, 0.4414, 0.7867], ["O", 0.6226, 0.4867, 0.9124], ["O", 0.6733, 0.8429, 0.7407], ["Ba", 0.1977, 0.481, 0.7278], ["O", 0.5491, 0.0372, 0.6449], ["O", 0.3127, 0.3243, 0.7436], ["Ba", 0.6659, 0.5865, 0.6718], ["O", 0.893, 0.8289, 0.7662], ["O", 0.4944, 0.9196, 0.7855], ["Ba", 0.7896, 0.0764, 0.5954], ["O", 0.356, 0.6981, 0.8567], ["O", 0.2605, 0.8127, 0.8143], ["Ba", 0.5306, 0.0456, 0.7391], ["O", 0.3891, 0.6206, 0.9128], ["Ba", 0.595, 0.2391, 0.9389], ["O", 0.8197, 0.0336, 0.6414], ["Ba", 0.4021, 0.083, 0.8031], ["O", 0.0971, 0.7083, 0.8989], ["Sc", 0.6823, 0.3936, 0.8221], ["Sc", 0.2937, 0.7789, 0.7712], ["Ba", 0.98, 0.7037, 0.7934], ["O", 0.368, 0.7617, 0.735], ["O", 0.3389, 0.4027, 0.854], ["Ba", 0.3697, 0.8358, 0.6089], ["O", 0.4905, 0.361, 0.8009], ["O", 0.4951, 0.4957, 0.9632], ["Ba", 0.0154, 0.8355, 0.9314], ["O", 0.5453, 0.2127, 0.841], ["O", 0.823, 0.6308, 0.9617], ["Ba", 0.7354, 0.9284, 0.7868], ["O", 0.0103, 0.0279, 0.5791], ["O", 0.8342, 0.2456, 0.9669], ["O", 0.0982, 0.3044, 0.5751], ["O", 0.0459, 0.5614, 0.6992], ["Ba", 0.3411, 0.275, 0.6973], ["Ba", 0.7716, 0.0132, 0.9404], ["Ba", 0.356, 0.8294, 0.9337], ["Sc", 0.4414, 0.7856, 0.822], ["Sc", 0.6709, 0.6372, 0.9403], ["O", 0.9084, 0.1775, 0.7627], ["O", 0.0203, 0.9503, 0.7145], ["O", 0.5425, 0.3044, 0.665], ["Sc", 0.1604, 0.4839, 0.596], ["O", 0.5384, 0.0102, 0.9637], ["Ba", 0.1953, 0.4742, 0.8795], ["O", 0.6217, 0.9177, 0.8387], ["Ba", 0.858, 0.1188, 0.7136], ["O", 0.1272, 0.5566, 0.629], ["Ba", 0.6907, 0.1473, 0.8667], ["O", 0.1838, 0.0912, 0.6269], ["O", 0.1668, 0.3451, 0.966], ["Ba", 0.4309, 0.2949, 0.8852], ["O", 0.0042, 0.0268, 0.9617], ["Sc", 0.5545, 0.1408, 0.6791], ["O", 0.3368, 0.1655, 0.9632], ["O", 0.663, 0.7947, 0.9641], ["Ba", 0.2794, 0.5128, 0.6584], ["Ba", 0.8509, 0.4605, 0.7334], ["O", 0.725, 0.2464, 0.7033], ["O", 0.5269, 0.7284, 0.6408], ["Ba", 0.0134, 0.847, 0.6072], ["Ba", 0.5338, 0.5141, 0.76], ["O", 0.5308, 0.0292, 0.5796], ["Sc", 0.4691, 0.4853, 0.825], ["O", 0.7491, 0.6047, 0.7205], ["O", 0.8399, 0.3399, 0.9081], ["Sc", 0.8342, 0.5082, 0.5936], ["O", 0.8481, 0.3963, 0.8396], ["O", 0.3016, 0.6283, 0.9647], ["O", 0.4744, 0.0652, 0.9002], ["O", 0.6699, 0.3463, 0.5787], ["Ba", 0.8426, 0.5344, 0.8821], ["Ba", 0.5892, 0.7096, 0.8768], ["Sc", 0.1885, 0.2092, 0.5973], ["O", 0.0979, 0.2787, 0.6884], ["O", 0.566, 0.9498, 0.6942], ["O", 0.3914, 0.0765, 0.7032], ["Sc", 0.3419, 0.5001, 0.9433], ["Ba", 0.9968, 0.468, 0.9445], ["O", 0.2436, 0.3083, 0.9184], ["Sc", 0.8284, 0.8056, 0.7278], ["O", 0.8146, 0.6585, 0.577]]}, "structure_after_r2scan": {"lattice_angstrom": [[9.567, 5.524, 0.0], [-9.567, 5.524, 0.0], [0.0, 0.0, 51.825]], "sites_fractional": [["Ga", 0.0001, 0.5025, 0.5416], ["Ga", 0.1679, 0.8353, 0.545], ["Ga", 0.0023, 0.004, 0.5438], ["Ga", 0.1577, 0.3269, 0.5412], ["Ga", 0.3322, 0.6665, 0.543], ["Ga", 0.3335, 0.1718, 0.5428], ["Ga", 0.4975, 0.4967, 0.5337], ["Ga", 0.662, 0.834, 0.5434], ["Ga", 0.4988, 0.0017, 0.545], ["Ga", 0.6688, 0.3356, 0.5435], ["Ga", 0.8322, 0.6682, 0.5417], ["Ga", 0.8347, 0.1703, 0.5333], ["N", 0.1678, 0.6686, 0.5298], ["N", 0.3343, 0.0043, 0.5307], ["N", 0.1659, 0.1667, 0.5287], ["N", 0.3285, 0.4964, 0.5292], ["N", 0.4968, 0.8342, 0.53], ["N", 0.5039, 0.3328, 0.5285], ["N", 0.6642, 0.6685, 0.5289], ["N", 0.8325, 0.9999, 0.5295], ["N", 0.6651, 0.1684, 0.5294], ["N", 0.8326, 0.501, 0.5291], ["N", 1.0, 0.8361, 0.5303], ["N", 0.9999, 0.3381, 0.5271], ["Ga", 0.167, 0.6681, 0.4923], ["Ga", 0.3329, 0.9998, 0.4929], ["Ga", 0.1666, 0.166, 0.4917], ["Ga", 0.3305, 0.5001, 0.4909], ["Ga", 0.4992, 0.8339, 0.4925], ["Ga", 0.5003, 0.3306, 0.4908], ["Ga", 0.6688, 0.6691, 0.4909], ["Ga", 0.8338, 0.9975, 0.4912], ["Ga", 0.6632, 0.1664, 0.4912], ["Ga", 0.8333, 0.4999, 0.4918], ["Ga", 0.0015, 0.8343, 0.4925], ["Ga", 0.0019, 0.3363, 0.49], ["N", 0.0, 0.5, 0.4789], ["N", 0.1667, 0.8333, 0.4789], ["N", 0.0, 0.0, 0.4789], ["N", 0.1667, 0.3333, 0.4789], ["N", 0.3333, 0.6667, 0.4789], ["N", 0.3333, 0.1667, 0.4789], ["N", 0.5, 0.5, 0.4789], ["N", 0.6667, 0.8333, 0.4789], ["N", 0.5, 0.0, 0.4789], ["N", 0.6667, 0.3333, 0.4789], ["N", 0.8333, 0.6667, 0.4789], ["N", 0.8333, 0.1667, 0.4789], ["Ga", 0.0, 0.5, 0.4412], ["Ga", 0.1667, 0.8333, 0.4412], ["Ga", 0.0, 0.0, 0.4412], ["Ga", 0.1667, 0.3333, 0.4412], ["Ga", 0.3333, 0.6667, 0.4412], ["Ga", 0.3333, 0.1667, 0.4412], ["Ga", 0.5, 0.5, 0.4412], ["Ga", 0.6667, 0.8333, 0.4412], ["Ga", 0.5, 0.0, 0.4412], ["Ga", 0.6667, 0.3333, 0.4412], ["Ga", 0.8333, 0.6667, 0.4412], ["Ga", 0.8333, 0.1667, 0.4412], ["N", 0.1667, 0.6667, 0.4288], ["N", 0.3333, 1.0, 0.4288], ["N", 0.1667, 0.1667, 0.4288], ["N", 0.3333, 0.5, 0.4288], ["N", 0.5, 0.8333, 0.4288], ["N", 0.5, 0.3333, 0.4288], ["N", 0.6667, 0.6667, 0.4288], ["N", 0.8333, 1.0, 0.4288], ["N", 0.6667, 0.1667, 0.4288], ["N", 0.8333, 0.5, 0.4288], ["N", 0.0, 0.8333, 0.4288], ["N", 1.0, 0.3333, 0.4288], ["Ga", 0.1667, 0.6667, 0.391], ["Ga", 0.3333, 1.0, 0.391], ["Ga", 0.1667, 0.1667, 0.391], ["Ga", 0.3333, 0.5, 0.391], ["Ga", 0.5, 0.8333, 0.391], ["Ga", 0.5, 0.3333, 0.391], ["Ga", 0.6667, 0.6667, 0.391], ["Ga", 0.8333, 1.0, 0.391], ["Ga", 0.6667, 0.1667, 0.391], ["Ga", 0.8333, 0.5, 0.391], ["Ga", 0.0, 0.8333, 0.391], ["Ga", 1.0, 0.3333, 0.391], ["N", 0.0, 0.5, 0.3787], ["N", 0.1667, 0.8333, 0.3787], ["N", 0.0, 0.0, 0.3787], ["N", 0.1667, 0.3333, 0.3787], ["N", 0.3333, 0.6667, 0.3787], ["N", 0.3333, 0.1667, 0.3787], ["N", 0.5, 0.5, 0.3787], ["N", 0.6667, 0.8333, 0.3787], ["N", 0.5, 0.0, 0.3787], ["N", 0.6667, 0.3333, 0.3787], ["N", 0.8333, 0.6667, 0.3787], ["N", 0.8333, 0.1667, 0.3787], ["Ga", 0.0, 0.5, 0.3409], ["Ga", 0.1667, 0.8333, 0.3409], ["Ga", 0.0, 0.0, 0.3409], ["Ga", 0.1667, 0.3333, 0.3409], ["Ga", 0.3333, 0.6667, 0.3409], ["Ga", 0.3333, 0.1667, 0.3409], ["Ga", 0.5, 0.5, 0.3409], ["Ga", 0.6667, 0.8333, 0.3409], ["Ga", 0.5, 0.0, 0.3409], ["Ga", 0.6667, 0.3333, 0.3409], ["Ga", 0.8333, 0.6667, 0.3409], ["Ga", 0.8333, 0.1667, 0.3409], ["N", 0.1667, 0.6667, 0.3286], ["N", 0.3333, 1.0, 0.3286], ["N", 0.1667, 0.1667, 0.3286], ["N", 0.3333, 0.5, 0.3286], ["N", 0.5, 0.8333, 0.3286], ["N", 0.5, 0.3333, 0.3286], ["N", 0.6667, 0.6667, 0.3286], ["N", 0.8333, 1.0, 0.3286], ["N", 0.6667, 0.1667, 0.3286], ["N", 0.8333, 0.5, 0.3286], ["N", 0.0, 0.8333, 0.3286], ["N", 1.0, 0.3333, 0.3286], ["H", 0.3333, 1.0, 0.3089], ["H", 0.1667, 0.1667, 0.3089], ["H", 0.3333, 0.5, 0.3089], ["H", 0.5, 0.8333, 0.3089], ["H", 0.6667, 0.6667, 0.3089], ["H", 0.6667, 0.1667, 0.3089], ["H", 0.8333, 0.5, 0.3089], ["H", 0.0, 0.8333, 0.3089], ["H", 1.0, 0.3333, 0.3089], ["Ga", 0.003, 0.4997, 0.0085], ["Ga", 0.1674, 0.8307, 0.9975], ["Ga", 0.9981, 0.0014, 0.9975], ["Ga", 0.1703, 0.3347, 0.0012], ["Ga", 0.3306, 0.6601, 0.9984], ["Ga", 0.3344, 0.1614, 0.9987], ["Ga", 0.503, 0.5012, 0.9989], ["Ga", 0.6619, 0.8261, 0.9977], ["Ga", 0.5024, 0.9969, 0.9977], ["Ga", 0.6677, 0.3305, 0.0071], ["Ga", 0.8324, 0.6677, 0.9964], ["Ga", 0.8328, 0.1771, 0.999], ["N", 0.169, 0.6672, 0.0132], ["N", 0.3347, 0.9964, 0.0114], ["N", 0.1675, 0.1642, 0.0118], ["N", 0.3374, 0.4992, 0.0128], ["N", 0.497, 0.8281, 0.0114], ["N", 0.5003, 0.3322, 0.012], ["N", 0.6695, 0.6644, 0.0121], ["N", 0.8307, 0.0034, 0.01], ["N", 0.6642, 0.1635, 0.0139], ["N", 0.8346, 0.502, 0.0123], ["N", 0.9987, 0.8333, 0.0103], ["N", 0.0035, 0.3329, 0.014], ["Ga", 0.1707, 0.6704, 0.0507], ["Ga", 0.334, 0.9994, 0.049], ["Ga", 0.1663, 0.1652, 0.0494], ["Ga", 0.3344, 0.5008, 0.0499], ["Ga", 0.5, 0.8326, 0.049], ["Ga", 0.4971, 0.3333, 0.0503], ["Ga", 0.6671, 0.6669, 0.0493], ["Ga", 0.8328, 0.9996, 0.0485], ["Ga", 0.6657, 0.1634, 0.051], ["Ga", 0.833, 0.5027, 0.0513], ["Ga", 0.0001, 0.8339, 0.0485], ["Ga", 0.0005, 0.3306, 0.0514], ["N", 0.0, 0.5, 0.0625], ["N", 0.1667, 0.8333, 0.0625], ["N", 0.0, 0.0, 0.0625], ["N", 0.1667, 0.3333, 0.0625], ["N", 0.3333, 0.6667, 0.0625], ["N", 0.3333, 0.1667, 0.0625], ["N", 0.5, 0.5, 0.0625], ["N", 0.6667, 0.8333, 0.0625], ["N", 0.5, 0.0, 0.0625], ["N", 0.6667, 0.3333, 0.0625], ["N", 0.8333, 0.6667, 0.0625], ["N", 0.8333, 0.1667, 0.0625], ["Ga", 0.0, 0.5, 0.1002], ["Ga", 0.1667, 0.8333, 0.1002], ["Ga", 0.0, 0.0, 0.1002], ["Ga", 0.1667, 0.3333, 0.1002], ["Ga", 0.3333, 0.6667, 0.1002], ["Ga", 0.3333, 0.1667, 0.1002], ["Ga", 0.5, 0.5, 0.1002], ["Ga", 0.6667, 0.8333, 0.1002], ["Ga", 0.5, 0.0, 0.1002], ["Ga", 0.6667, 0.3333, 0.1002], ["Ga", 0.8333, 0.6667, 0.1002], ["Ga", 0.8333, 0.1667, 0.1002], ["N", 0.1667, 0.6667, 0.1126], ["N", 0.3333, 1.0, 0.1126], ["N", 0.1667, 0.1667, 0.1126], ["N", 0.3333, 0.5, 0.1126], ["N", 0.5, 0.8333, 0.1126], ["N", 0.5, 0.3333, 0.1126], ["N", 0.6667, 0.6667, 0.1126], ["N", 0.8333, 1.0, 0.1126], ["N", 0.6667, 0.1667, 0.1126], ["N", 0.8333, 0.5, 0.1126], ["N", 0.0, 0.8333, 0.1126], ["N", 1.0, 0.3333, 0.1126], ["Ga", 0.1667, 0.6667, 0.1503], ["Ga", 0.3333, 1.0, 0.1503], ["Ga", 0.1667, 0.1667, 0.1503], ["Ga", 0.3333, 0.5, 0.1503], ["Ga", 0.5, 0.8333, 0.1503], ["Ga", 0.5, 0.3333, 0.1503], ["Ga", 0.6667, 0.6667, 0.1503], ["Ga", 0.8333, 1.0, 0.1503], ["Ga", 0.6667, 0.1667, 0.1503], ["Ga", 0.8333, 0.5, 0.1503], ["Ga", 0.0, 0.8333, 0.1503], ["Ga", 1.0, 0.3333, 0.1503], ["N", 0.0, 0.5, 0.1627], ["N", 0.1667, 0.8333, 0.1627], ["N", 0.0, 0.0, 0.1627], ["N", 0.1667, 0.3333, 0.1627], ["N", 0.3333, 0.6667, 0.1627], ["N", 0.3333, 0.1667, 0.1627], ["N", 0.5, 0.5, 0.1627], ["N", 0.6667, 0.8333, 0.1627], ["N", 0.5, 0.0, 0.1627], ["N", 0.6667, 0.3333, 0.1627], ["N", 0.8333, 0.6667, 0.1627], ["N", 0.8333, 0.1667, 0.1627], ["Ga", 0.0, 0.5, 0.2005], ["Ga", 0.1667, 0.8333, 0.2005], ["Ga", 0.0, 0.0, 0.2005], ["Ga", 0.1667, 0.3333, 0.2005], ["Ga", 0.3333, 0.6667, 0.2005], ["Ga", 0.3333, 0.1667, 0.2005], ["Ga", 0.5, 0.5, 0.2005], ["Ga", 0.6667, 0.8333, 0.2005], ["Ga", 0.5, 0.0, 0.2005], ["Ga", 0.6667, 0.3333, 0.2005], ["Ga", 0.8333, 0.6667, 0.2005], ["Ga", 0.8333, 0.1667, 0.2005], ["N", 0.1667, 0.6667, 0.2128], ["N", 0.3333, 1.0, 0.2128], ["N", 0.1667, 0.1667, 0.2128], ["N", 0.3333, 0.5, 0.2128], ["N", 0.5, 0.8333, 0.2128], ["N", 0.5, 0.3333, 0.2128], ["N", 0.6667, 0.6667, 0.2128], ["N", 0.8333, 1.0, 0.2128], ["N", 0.6667, 0.1667, 0.2128], ["N", 0.8333, 0.5, 0.2128], ["N", 0.0, 0.8333, 0.2128], ["N", 1.0, 0.3333, 0.2128], ["H", 0.3333, 1.0, 0.2325], ["H", 0.1667, 0.1667, 0.2325], ["H", 0.3333, 0.5, 0.2325], ["H", 0.5, 0.8333, 0.2325], ["H", 0.6667, 0.6667, 0.2325], ["H", 0.6667, 0.1667, 0.2325], ["H", 0.8333, 0.5, 0.2325], ["H", 0.0, 0.8333, 0.2325], ["H", 1.0, 0.3333, 0.2325], ["Sc", 0.6466, 0.9018, 0.6583], ["Sc", 0.1871, 0.1899, 0.9489], ["O", 0.7859, 0.8094, 0.9142], ["Ba", 0.1241, 0.0801, 0.7558], ["O", 0.1157, 0.5877, 0.7697], ["O", 0.1725, 0.8328, 0.5796], ["O", 0.7354, 0.8282, 0.689], ["O", 0.1631, 0.7976, 0.9636], ["O", 0.8111, 0.5531, 0.6296], ["O", 0.4802, 0.6494, 0.8049], ["Sc", 0.5401, 0.7689, 0.712], ["Ba", 0.0331, 0.0411, 0.6656], ["O", 0.2722, 0.3996, 0.6155], ["O", 0.4437, 0.5668, 0.7016], ["Ba", 0.9664, 0.3644, 0.797], ["O", 0.6486, 0.5319, 0.8441], ["Ba", 0.285, 0.8725, 0.8683], ["Ba", 0.4868, 0.1979, 0.6152], ["O", 0.3481, 0.2332, 0.576], ["O", 0.2489, 0.913, 0.7617], ["O", 0.9921, 0.487, 0.5769], ["O", 0.6644, 0.8324, 0.578], ["Ba", 0.183, 0.8197, 0.7126], ["O", 0.3284, 0.634, 0.578], ["Ba", 0.905, 0.431, 0.6617], ["Ba", 0.544, 0.6031, 0.6002], ["O", 0.786, 0.4398, 0.7867], ["O", 0.6413, 0.493, 0.9119], ["O", 0.6789, 0.8398, 0.7404], ["Ba", 0.2055, 0.4739, 0.7294], ["O", 0.5724, 0.0351, 0.643], ["O", 0.3275, 0.3177, 0.7445], ["Ba", 0.6618, 0.5816, 0.6717], ["O", 0.8977, 0.8221, 0.7655], ["O", 0.5033, 0.9244, 0.7862], ["Ba", 0.7776, 0.0692, 0.5974], ["O", 0.388, 0.7261, 0.8597], ["O", 0.272, 0.816, 0.8159], ["Ba", 0.5347, 0.0394, 0.7389], ["O", 0.4412, 0.6258, 0.9154], ["Ba", 0.5962, 0.2427, 0.9381], ["O", 0.8291, 0.003, 0.6398], ["Ba", 0.3992, 0.0832, 0.8021], ["O", 0.1126, 0.6921, 0.9005], ["Sc", 0.6785, 0.3913, 0.8221], ["Sc", 0.3033, 0.7744, 0.7727], ["Ba", 0.9907, 0.7035, 0.7931], ["O", 0.3761, 0.7581, 0.7361], ["O", 0.3292, 0.3982, 0.8525], ["Ba", 0.3606, 0.8316, 0.6096], ["O", 0.4951, 0.3658, 0.8015], ["O", 0.502, 0.4956, 0.9635], ["Ba", 0.0183, 0.8276, 0.9315], ["O", 0.5448, 0.2069, 0.8403], ["O", 0.8221, 0.6397, 0.9613], ["Ba", 0.7439, 0.9268, 0.7864], ["O", 0.0116, 0.0291, 0.5786], ["O", 0.8363, 0.249, 0.9673], ["O", 0.0997, 0.3029, 0.5748], ["O", 0.054, 0.553, 0.7], ["Ba", 0.3547, 0.2708, 0.6981], ["Ba", 0.7807, 0.0195, 0.9398], ["Ba", 0.3702, 0.828, 0.9338], ["Sc", 0.4614, 0.8017, 0.8232], ["Sc", 0.6663, 0.6438, 0.9381], ["O", 0.9221, 0.1766, 0.7619], ["O", 0.024, 0.9463, 0.7144], ["O", 0.5508, 0.2929, 0.6637], ["Sc", 0.1586, 0.4789, 0.5963], ["O", 0.5401, 0.015, 0.9637], ["Ba", 0.2208, 0.4958, 0.881], ["O", 0.6527, 0.9272, 0.8374], ["Ba", 0.8648, 0.1145, 0.713], ["O", 0.1153, 0.5422, 0.629], ["Ba", 0.6968, 0.1487, 0.8662], ["O", 0.1936, 0.0861, 0.626], ["O", 0.1685, 0.338, 0.9659], ["Ba", 0.4449, 0.308, 0.8831], ["O", 0.0067, 0.0224, 0.9615], ["Sc", 0.561, 0.1278, 0.6782], ["O", 0.3384, 0.1685, 0.9635], ["O", 0.6595, 0.8, 0.9633], ["Ba", 0.2704, 0.5033, 0.6597], ["Ba", 0.8558, 0.4538, 0.7339], ["O", 0.7308, 0.241, 0.7024], ["O", 0.5254, 0.715, 0.6417], ["Ba", 0.9962, 0.8452, 0.6078], ["Ba", 0.5488, 0.516, 0.7602], ["O", 0.5226, 0.0188, 0.5794], ["Sc", 0.4679, 0.4881, 0.8251], ["O", 0.7556, 0.5987, 0.7199], ["O", 0.8408, 0.3298, 0.9077], ["Sc", 0.8378, 0.507, 0.5941], ["O", 0.847, 0.3969, 0.84], ["O", 0.2974, 0.6207, 0.9641], ["O", 0.4738, 0.0701, 0.8996], ["O", 0.675, 0.3415, 0.579], ["Ba", 0.8531, 0.53, 0.8821], ["Ba", 0.6197, 0.727, 0.8751], ["Sc", 0.1886, 0.2058, 0.5973], ["O", 0.112, 0.269, 0.689], ["O", 0.5714, 0.9434, 0.6932], ["O", 0.3939, 0.0629, 0.7019], ["Sc", 0.3481, 0.4947, 0.9438], ["Ba", 0.0018, 0.4667, 0.9433], ["O", 0.2509, 0.3126, 0.9184], ["Sc", 0.8316, 0.7999, 0.7272], ["O", 0.8132, 0.6513, 0.5765]]}, "definitions": "The barrier for holes is the channel's valence edge less the insulator's, and that for electrons is the insulator's conduction edge less the channel's. By our own rule, the glass's valence edge passes over one filled level for every 20 anions, which in oxides usually puts it 0.2 to 0.7 eV under the highest, and with nitrogen can put it further. Its conduction edge passes over up to as many empty levels that are spread over fewer than ten atoms.", "run_times": ["r²SCAN and HSE06 on the channel's crystal (4 atoms): 11 s on 16 vCPUs (Intel Xeon).", "melt, quench and vibrations of the glass with PET-MAD, 6 runs (99 atoms): 1,649 to 1,700 s each on 4 vCPUs (AMD EPYC).", "r²SCAN relaxation of the glass in the DFT code, 6 runs (99 atoms): 242 to 866 s each on 16 vCPUs (AMD EPYC).", "levels of the glass in the DFT code, once with HSE06 and twice with dielectric-dependent PBE0, 6 runs (99 atoms): 362 to 1,234 s each on 16 vCPUs (AMD EPYC, Intel Xeon).", "melt and quench of the insulator on the channel with PET-MAD, 10 runs (276 atoms): 623 to 1,453 s each on 16 vCPUs (AMD EPYC, Intel Xeon).", "r²SCAN relaxation of the stack in the DFT code, 10 runs (366 atoms): 510 to 2,183 s each on 16 vCPUs (AMD EPYC, Intel Xeon)."]}